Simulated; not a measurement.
{"formula": "CuRuO4", "space_group": "I4_1/a", "property": "electric field gradients and quadrupole couplings", "method": {"name": "r²SCAN+U+rVV10 (U = 3 eV on Cu)", "program": "dft", "known_error": "In our tests on 74 crystals, none a known magnet or with a U, 83 quadrupole couplings lay typically 10% from the measured ones, but small ones can be far off, and in four salts with nearly degenerate d orbitals Fe's Mössbauer splittings were mostly 1.6 to 3 times too large."}, "notes": ["The gradients are for atoms at rest. Vzz is the tensor's principal value of largest size. A coupling is the size of eQVzz/h, for the isotope's tabulated quadrupole moment Q (Stone, IAEA, INDC(NDS)-0833, 2021)."], "caution": "Some of these results are doubtful; see the notes after them.", "values": {"sites": {"Cu": {"Vzz_1e21_V_per_m2": 0.5, "asymmetry": 0.0, "Vzz_axis": "along c", "isotope": "63Cu", "quadrupole_coupling_size_MHz": 2.69, "highest_NQR_line_MHz": 1.34}, "Ru": {"Vzz_1e21_V_per_m2": -4.63, "asymmetry": 0.0, "isotope": "101Ru", "quadrupole_coupling_size_MHz": 51.4, "highest_NQR_line_MHz": 15.4}, "O": {"Vzz_1e21_V_per_m2": 7.86, "asymmetry": 0.22, "isotope": "17O", "quadrupole_coupling_size_MHz": 4.87, "highest_NQR_line_MHz": 1.45}}}, "structure": {"origin_choice": 2, "cell": {"a": 4.69, "c": 12.42}, "sites": [["Cu", "4a", 0, 0.25, 0.125], ["Ru", "4b", 0, 0.25, 0.625], ["O", "16f", 0.2067, -0.0003, 0.6946]], "relaxed_in": "r²SCAN+U+rVV10 (U = 3 eV on Cu)", "starting_structure": "a calculated one from the Alexandria database"}, "ground_state": {"method": "r²SCAN+U+rVV10", "program": "dft", "energy_above_hull_meV_per_atom": 153, "magnetic_order": "none"}, "notes_on_the_results": {"notes": ["By Löwdin's projections, Cu's d orbitals hold 9.58 electrons, and dxy + dx²−y² − (dxz + dyz)/2 − dz² is −0.12, with z along the axis of Vzz. These counts move charge from anions to cations, so they compare only between sites with like neighbours, and to about 0.03 electron. A positive imbalance makes Vzz more positive, but uneven p orbitals, which aren't counted, often outweigh it.", "At Ru and O, a coarser mesh of k-points may change the gradient by up to a quarter, or by 0.04 × 10²¹ V/m² where it is small.", "The remaining notes are on the crystal's structure and ground state.", "The crystal's relaxation moved far from the starting structure.", "Another structure of this formula, one from Alexandria in space group Pnc2, lies 102 meV per atom below the crystal.", "The crystal comes out as a metal with its U, which suits insulators: a U favours moments, and an order of charges or orbitals that would open a gap can be missed."]}, "run_times": {"this_property": ["r²SCAN+U+rVV10 single point with electric field gradients, 2 runs (12 atoms): 15 s (864 k-points) and 19 s (1,600 k-points) on 16 vCPUs (AMD EPYC).", "r²SCAN+U+rVV10 single point (12 atoms, 864 k-points): 15 s on 16 vCPUs (AMD EPYC).", "Together these used 13 vCPU-minutes."]}}